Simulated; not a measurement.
{"material": "amorphous Ti₀.₇Nb₀.₃O₁.₅₆N₀.₃₉ on GaN", "family": "amorphous insulators on GaN and silicon carbide", "design": {"channel": "GaN", "host": "Ti", "guest": "Nb", "share": 0.3, "nitrogen": 0.2}, "what": "one periodic stack of amorphous Ti₀.₇Nb₀.₃O₁.₅₆N₀.₃₉ and GaN(0001), with two interfaces", "formula": "Ga120Nb11Ti26H18N135O66", "method": "Quenched from the melt with the learned potential PET-MAD, and partly relaxed in r²SCAN with the channel's inner planes held. The barriers use this stack's line-up, HSE06 edges for the channel, and dielectric-dependent PBE0 edges for the vibrating glass. The channel is two mirrored halves, whose backs are capped with hydrogen and face each other across a gap.", "check_against_measurements": {"summary": "Barriers for holes were compared with 18 photoemission values from three groups, mostly of simple oxides on GaN. A change of insulator within one group's values was 0.63 eV off, against 1.03 eV for predicting no change, but among the metal oxides alone it was hardly better than predicting no change. Barriers for electrons failed the same check (1.6 eV off, no better than no change), and oxynitrides, the interface's own dipole and the other properties are unchecked.", "properties": {"barrier for holes": {"bar": "missed, with an error in a change of 0.63 eV, where 0.5 was allowed and predicting no change gives 1.03", "least_change_taken_as_resolved": "0.65 eV"}}, "failed": {"barrier for electrons": "an error in a change of 1.63 eV, against a bar of 0.50 and 1.60 for predicting no change"}}, "known_limit": "Against 12 measured cases on GaN and SiC, ten of this method's conduction edges were within about 0.8 eV, as often high as low. MgO's was about 3 eV too low, and that of an oxide of Al and Ti 1.5 eV too high. So a change in the barrier for electrons between insulators was no better than predicting none.", "caveats": ["By our own rule, a cell is partly crystallised if its cations' strongest Bragg peak is over half a perfect crystal's. Glassy ones have 0.15 to 0.4 of it, and some lie between.", "The hybrid's gaps of these glasses can miss those of real films by about 2 eV either way. Silica's is 9.9 eV against a measured 8.9 (Afanas'ev and Stesmans, 2000), and MgO's barriers on GaN are 2.3 eV for holes and 0.1 for electrons, against a measured 1.2 and 2.8 (Supardan and colleagues, 2019)."], "against_photoemission": "This very pair wasn't compared. In the check's TiO₂ on GaN, the insulator's conduction edge over the channel's valence edge is 0.53 eV above one group's measured value, and the barrier for holes is 0.34 eV above one group's measured value. Nitrogen moves the valence edge, and this design may miss by another amount.", "quench_ps": 13.8, "partly_crystallised": false, "strongest_bragg_peak_of_the_cations": 0.214, "barriers_ev": {"electrons": 0.16, "holes": 0.29}, "r2scan_gap_at_one_k_point_ev": 1.485, "largest_force_left_ev_angstrom": 0.114, "structure_from_learned_potential": {"lattice_angstrom": [[9.567, 5.524, 0.0], [-9.567, 5.524, 0.0], [0.0, 0.0, 46.56]], "sites_fractional": [["Ga", 0.0019, 0.4975, 0.6034], ["Ga", 0.1696, 0.8344, 0.6033], ["Ga", 0.9981, 0.9991, 0.6038], ["Ga", 0.1661, 0.3341, 0.6034], ["Ga", 0.3356, 0.6692, 0.6027], ["Ga", 0.332, 0.1666, 0.604], ["Ga", 0.5029, 0.5028, 0.6013], ["Ga", 0.6701, 0.8374, 0.6017], ["Ga", 0.4995, 0.0016, 0.6021], ["Ga", 0.6648, 0.3311, 0.6022], ["Ga", 0.8353, 0.6636, 0.6015], ["Ga", 0.8317, 0.1645, 0.5989], ["N", 0.1663, 0.6656, 0.5891], ["N", 0.3328, 0.0024, 0.5884], ["N", 0.1657, 0.1661, 0.5897], ["N", 0.3333, 0.5, 0.589], ["N", 0.5023, 0.8359, 0.5886], ["N", 0.4985, 0.3335, 0.589], ["N", 0.6714, 0.6702, 0.5884], ["N", 0.8357, 0.9989, 0.5877], ["N", 0.6649, 0.166, 0.5878], ["N", 0.8342, 0.4957, 0.5882], ["N", 0.0018, 0.8342, 0.59], ["N", 0.0013, 0.333, 0.5879], ["Ga", 0.1663, 0.6664, 0.5472], ["Ga", 0.333, 0.0005, 0.547], ["Ga", 0.1667, 0.1666, 0.5475], ["Ga", 0.3328, 0.4998, 0.547], ["Ga", 0.5002, 0.8338, 0.5468], ["Ga", 0.4995, 0.3329, 0.547], ["Ga", 0.6676, 0.6673, 0.5466], ["Ga", 0.834, 0.9993, 0.5462], ["Ga", 0.6658, 0.1666, 0.5463], ["Ga", 0.8337, 0.4989, 0.5468], ["Ga", 0.0008, 0.8339, 0.5474], ["Ga", 0.001, 0.3342, 0.5465], ["N", 0.0, 0.5, 0.5331], ["N", 0.1667, 0.8333, 0.5331], ["N", 0.0, 0.0, 0.5331], ["N", 0.1667, 0.3333, 0.5331], ["N", 0.3333, 0.6667, 0.5331], ["N", 0.3333, 0.1667, 0.5331], ["N", 0.5, 0.5, 0.5331], ["N", 0.6667, 0.8333, 0.5331], ["N", 0.5, 0.0, 0.5331], ["N", 0.6667, 0.3333, 0.5331], ["N", 0.8333, 0.6667, 0.5331], ["N", 0.8333, 0.1667, 0.5331], ["Ga", 0.0, 0.5, 0.4911], ["Ga", 0.1667, 0.8333, 0.4911], ["Ga", 0.0, 0.0, 0.4911], ["Ga", 0.1667, 0.3333, 0.4911], ["Ga", 0.3333, 0.6667, 0.4911], ["Ga", 0.3333, 0.1667, 0.4911], ["Ga", 0.5, 0.5, 0.4911], ["Ga", 0.6667, 0.8333, 0.4911], ["Ga", 0.5, 0.0, 0.4911], ["Ga", 0.6667, 0.3333, 0.4911], ["Ga", 0.8333, 0.6667, 0.4911], ["Ga", 0.8333, 0.1667, 0.4911], ["N", 0.1667, 0.6667, 0.4773], ["N", 0.3333, 1.0, 0.4773], ["N", 0.1667, 0.1667, 0.4773], ["N", 0.3333, 0.5, 0.4773], ["N", 0.5, 0.8333, 0.4773], ["N", 0.5, 0.3333, 0.4773], ["N", 0.6667, 0.6667, 0.4773], ["N", 0.8333, 1.0, 0.4773], ["N", 0.6667, 0.1667, 0.4773], ["N", 0.8333, 0.5, 0.4773], ["N", 0.0, 0.8333, 0.4773], ["N", 1.0, 0.3333, 0.4773], ["Ga", 0.1667, 0.6667, 0.4353], ["Ga", 0.3333, 1.0, 0.4353], ["Ga", 0.1667, 0.1667, 0.4353], ["Ga", 0.3333, 0.5, 0.4353], ["Ga", 0.5, 0.8333, 0.4353], ["Ga", 0.5, 0.3333, 0.4353], ["Ga", 0.6667, 0.6667, 0.4353], ["Ga", 0.8333, 1.0, 0.4353], ["Ga", 0.6667, 0.1667, 0.4353], ["Ga", 0.8333, 0.5, 0.4353], ["Ga", 0.0, 0.8333, 0.4353], ["Ga", 1.0, 0.3333, 0.4353], ["N", 0.0, 0.5, 0.4215], ["N", 0.1667, 0.8333, 0.4215], ["N", 0.0, 0.0, 0.4215], ["N", 0.1667, 0.3333, 0.4215], ["N", 0.3333, 0.6667, 0.4215], ["N", 0.3333, 0.1667, 0.4215], ["N", 0.5, 0.5, 0.4215], ["N", 0.6667, 0.8333, 0.4215], ["N", 0.5, 0.0, 0.4215], ["N", 0.6667, 0.3333, 0.4215], ["N", 0.8333, 0.6667, 0.4215], ["N", 0.8333, 0.1667, 0.4215], ["Ga", 0.0, 0.5, 0.3795], ["Ga", 0.1667, 0.8333, 0.3795], ["Ga", 0.0, 0.0, 0.3795], ["Ga", 0.1667, 0.3333, 0.3795], ["Ga", 0.3333, 0.6667, 0.3795], ["Ga", 0.3333, 0.1667, 0.3795], ["Ga", 0.5, 0.5, 0.3795], ["Ga", 0.6667, 0.8333, 0.3795], ["Ga", 0.5, 0.0, 0.3795], ["Ga", 0.6667, 0.3333, 0.3795], ["Ga", 0.8333, 0.6667, 0.3795], ["Ga", 0.8333, 0.1667, 0.3795], ["N", 0.1667, 0.6667, 0.3657], ["N", 0.3333, 1.0, 0.3657], ["N", 0.1667, 0.1667, 0.3657], ["N", 0.3333, 0.5, 0.3657], ["N", 0.5, 0.8333, 0.3657], ["N", 0.5, 0.3333, 0.3657], ["N", 0.6667, 0.6667, 0.3657], ["N", 0.8333, 1.0, 0.3657], ["N", 0.6667, 0.1667, 0.3657], ["N", 0.8333, 0.5, 0.3657], ["N", 0.0, 0.8333, 0.3657], ["N", 1.0, 0.3333, 0.3657], ["H", 0.3333, 1.0, 0.3438], ["H", 0.1667, 0.1667, 0.3438], ["H", 0.3333, 0.5, 0.3438], ["H", 0.5, 0.8333, 0.3438], ["H", 0.6667, 0.6667, 0.3438], ["H", 0.6667, 0.1667, 0.3438], ["H", 0.8333, 0.5, 0.3438], ["H", 0.0, 0.8333, 0.3438], ["H", 1.0, 0.3333, 0.3438], ["Ga", 0.9978, 0.5049, 0.0009], ["Ga", 0.1669, 0.8375, 0.0035], ["Ga", 0.995, 0.997, 0.9999], ["Ga", 0.1633, 0.3333, 0.9993], ["Ga", 0.3285, 0.669, 0.0003], ["Ga", 0.3322, 0.1701, 0.9993], ["Ga", 0.4961, 0.5004, 0.0007], ["Ga", 0.6595, 0.8328, 0.0013], ["Ga", 0.4969, 0.0022, 0.0004], ["Ga", 0.6601, 0.3354, 0.9979], ["Ga", 0.8276, 0.6649, 0.0008], ["Ga", 0.8299, 0.1691, 0.0003], ["N", 0.1642, 0.668, 0.0151], ["N", 0.3342, 0.0061, 0.0143], ["N", 0.1617, 0.1642, 0.0131], ["N", 0.328, 0.5011, 0.0131], ["N", 0.4947, 0.8347, 0.0146], ["N", 0.497, 0.3347, 0.0147], ["N", 0.6633, 0.6681, 0.0139], ["N", 0.8292, 0.9994, 0.0134], ["N", 0.6638, 0.1698, 0.0128], ["N", 0.8285, 0.4996, 0.0138], ["N", 0.9947, 0.8326, 0.0138], ["N", 0.9977, 0.3367, 0.0134], ["Ga", 0.1666, 0.6662, 0.0564], ["Ga", 0.3346, 0.002, 0.0561], ["Ga", 0.1666, 0.1664, 0.0553], ["Ga", 0.3326, 0.5, 0.0554], ["Ga", 0.499, 0.8335, 0.0561], ["Ga", 0.5001, 0.3332, 0.0558], ["Ga", 0.6661, 0.6665, 0.0559], ["Ga", 0.833, 0.0, 0.0557], ["Ga", 0.6664, 0.1677, 0.0552], ["Ga", 0.8323, 0.4993, 0.0556], ["Ga", 0.9988, 0.8333, 0.0561], ["Ga", 0.0001, 0.334, 0.0555], ["N", 0.0, 0.5, 0.0695], ["N", 0.1667, 0.8333, 0.0695], ["N", 0.0, 0.0, 0.0695], ["N", 0.1667, 0.3333, 0.0695], ["N", 0.3333, 0.6667, 0.0695], ["N", 0.3333, 0.1667, 0.0695], ["N", 0.5, 0.5, 0.0695], ["N", 0.6667, 0.8333, 0.0695], ["N", 0.5, 0.0, 0.0695], ["N", 0.6667, 0.3333, 0.0695], ["N", 0.8333, 0.6667, 0.0695], ["N", 0.8333, 0.1667, 0.0695], ["Ga", 0.0, 0.5, 0.1116], ["Ga", 0.1667, 0.8333, 0.1116], ["Ga", 0.0, 0.0, 0.1116], ["Ga", 0.1667, 0.3333, 0.1116], ["Ga", 0.3333, 0.6667, 0.1116], ["Ga", 0.3333, 0.1667, 0.1116], ["Ga", 0.5, 0.5, 0.1116], ["Ga", 0.6667, 0.8333, 0.1116], ["Ga", 0.5, 0.0, 0.1116], ["Ga", 0.6667, 0.3333, 0.1116], ["Ga", 0.8333, 0.6667, 0.1116], ["Ga", 0.8333, 0.1667, 0.1116], ["N", 0.1667, 0.6667, 0.1253], ["N", 0.3333, 1.0, 0.1253], ["N", 0.1667, 0.1667, 0.1253], ["N", 0.3333, 0.5, 0.1253], ["N", 0.5, 0.8333, 0.1253], ["N", 0.5, 0.3333, 0.1253], ["N", 0.6667, 0.6667, 0.1253], ["N", 0.8333, 1.0, 0.1253], ["N", 0.6667, 0.1667, 0.1253], ["N", 0.8333, 0.5, 0.1253], ["N", 0.0, 0.8333, 0.1253], ["N", 1.0, 0.3333, 0.1253], ["Ga", 0.1667, 0.6667, 0.1673], ["Ga", 0.3333, 1.0, 0.1673], ["Ga", 0.1667, 0.1667, 0.1673], ["Ga", 0.3333, 0.5, 0.1673], ["Ga", 0.5, 0.8333, 0.1673], ["Ga", 0.5, 0.3333, 0.1673], ["Ga", 0.6667, 0.6667, 0.1673], ["Ga", 0.8333, 1.0, 0.1673], ["Ga", 0.6667, 0.1667, 0.1673], ["Ga", 0.8333, 0.5, 0.1673], ["Ga", 0.0, 0.8333, 0.1673], ["Ga", 1.0, 0.3333, 0.1673], ["N", 0.0, 0.5, 0.1811], ["N", 0.1667, 0.8333, 0.1811], ["N", 0.0, 0.0, 0.1811], ["N", 0.1667, 0.3333, 0.1811], ["N", 0.3333, 0.6667, 0.1811], ["N", 0.3333, 0.1667, 0.1811], ["N", 0.5, 0.5, 0.1811], ["N", 0.6667, 0.8333, 0.1811], ["N", 0.5, 0.0, 0.1811], ["N", 0.6667, 0.3333, 0.1811], ["N", 0.8333, 0.6667, 0.1811], ["N", 0.8333, 0.1667, 0.1811], ["Ga", 0.0, 0.5, 0.2231], ["Ga", 0.1667, 0.8333, 0.2231], ["Ga", 0.0, 0.0, 0.2231], ["Ga", 0.1667, 0.3333, 0.2231], ["Ga", 0.3333, 0.6667, 0.2231], ["Ga", 0.3333, 0.1667, 0.2231], ["Ga", 0.5, 0.5, 0.2231], ["Ga", 0.6667, 0.8333, 0.2231], ["Ga", 0.5, 0.0, 0.2231], ["Ga", 0.6667, 0.3333, 0.2231], ["Ga", 0.8333, 0.6667, 0.2231], ["Ga", 0.8333, 0.1667, 0.2231], ["N", 0.1667, 0.6667, 0.2369], ["N", 0.3333, 1.0, 0.2369], ["N", 0.1667, 0.1667, 0.2369], ["N", 0.3333, 0.5, 0.2369], ["N", 0.5, 0.8333, 0.2369], ["N", 0.5, 0.3333, 0.2369], ["N", 0.6667, 0.6667, 0.2369], ["N", 0.8333, 1.0, 0.2369], ["N", 0.6667, 0.1667, 0.2369], ["N", 0.8333, 0.5, 0.2369], ["N", 0.0, 0.8333, 0.2369], ["N", 1.0, 0.3333, 0.2369], ["H", 0.3333, 1.0, 0.2588], ["H", 0.1667, 0.1667, 0.2588], ["H", 0.3333, 0.5, 0.2588], ["H", 0.5, 0.8333, 0.2588], ["H", 0.6667, 0.6667, 0.2588], ["H", 0.6667, 0.1667, 0.2588], ["H", 0.8333, 0.5, 0.2588], ["H", 0.0, 0.8333, 0.2588], ["H", 1.0, 0.3333, 0.2588], ["O", 0.4081, 0.382, 0.9062], ["O", 0.0007, 0.5447, 0.9615], ["O", 0.9678, 0.1435, 0.6853], ["Ti", 0.8277, 0.2143, 0.7187], ["Nb", 0.0739, 0.7127, 0.8197], ["Ti", 0.8441, 0.8604, 0.8299], ["O", 0.7206, 0.6849, 0.8198], ["O", 0.2187, 0.4686, 0.8009], ["Ti", 0.3185, 0.6318, 0.7844], ["O", 0.2029, 0.8407, 0.642], ["N", 0.7743, 0.6906, 0.7473], ["O", 0.4645, 0.014, 0.8102], ["Nb", 0.5395, 0.9357, 0.7197], ["Nb", 0.093, 0.0115, 0.7943], ["N", 0.8418, 0.2585, 0.7933], ["O", 0.7074, 0.4165, 0.8427], ["N", 0.6543, 0.3231, 0.6436], ["Ti", 0.8132, 0.9417, 0.6732], ["O", 0.8358, 0.3102, 0.6858], ["N", 0.0141, 0.8666, 0.8264], ["O", 0.4849, 0.6809, 0.9108], ["O", 0.2527, 0.816, 0.8556], ["O", 0.3619, 0.5298, 0.6841], ["N", 0.2503, 0.7337, 0.8042], ["Ti", 0.6316, 0.7946, 0.8847], ["O", 0.9528, 0.5833, 0.7933], ["O", 0.4972, 0.9821, 0.9601], ["Nb", 0.4947, 0.8417, 0.9392], ["Nb", 0.5224, 0.6755, 0.665], ["Nb", 0.4105, 0.8552, 0.8327], ["O", 0.5313, 0.5526, 0.6397], ["O", 0.6821, 0.8537, 0.6421], ["O", 0.8199, 0.6644, 0.9597], ["Ti", 0.8985, 0.8125, 0.934], ["N", 0.7639, 0.4809, 0.9034], ["O", 0.7976, 0.2402, 0.8739], ["Ti", 0.2721, 0.3336, 0.7939], ["Ti", 0.1708, 0.639, 0.8784], ["Ti", 0.9529, 0.2752, 0.6597], ["N", 0.6515, 0.1447, 0.733], ["O", 0.1803, 0.8489, 0.9646], ["O", 0.1358, 0.2992, 0.9603], ["Ti", 0.2866, 0.3965, 0.7172], ["O", 0.0553, 0.5588, 0.9084], ["Nb", 0.8229, 0.4731, 0.6604], ["N", 0.2138, 0.2142, 0.7018], ["O", 0.8451, 0.1613, 0.9609], ["O", 0.0809, 0.2001, 0.8008], ["O", 0.9692, 0.9821, 0.9577], ["O", 0.3003, 0.7818, 0.9114], ["N", 0.1459, 0.3241, 0.6448], ["O", 0.4043, 0.8984, 0.7505], ["O", 0.8248, 0.1452, 0.6383], ["Ti", 0.0434, 0.0907, 0.7209], ["O", 0.0622, 0.0152, 0.7539], ["O", 0.3534, 0.1975, 0.9603], ["O", 0.7959, 0.9475, 0.8607], ["Ti", 0.8162, 0.4956, 0.9404], ["O", 0.681, 0.3867, 0.7619], ["N", 0.013, 0.5852, 0.8521], ["O", 0.1208, 0.4196, 0.7026], ["O", 0.0259, 0.7758, 0.9203], ["O", 0.3168, 0.6941, 0.9603], ["Ti", 0.5642, 0.2564, 0.7364], ["O", 0.483, 0.4945, 0.7243], ["Ti", 0.8481, 0.4092, 0.7746], ["Ti", 0.8001, 0.0895, 0.8856], ["Ti", 0.1574, 0.1733, 0.6611], ["Nb", 0.4824, 0.1693, 0.6641], ["O", 0.4136, 0.4143, 0.8224], ["O", 0.4834, 0.5819, 0.7783], ["O", 0.535, 0.2794, 0.6982], ["O", 0.4159, 0.0011, 0.6921], ["O", 0.7301, 0.018, 0.6986], ["Ti", 0.1113, 0.574, 0.723], ["Ti", 0.9102, 0.1516, 0.7835], ["O", 0.5309, 0.868, 0.8623], ["O", 0.4069, 0.1416, 0.7552], ["O", 0.6129, 0.8141, 0.9621], ["O", 0.5837, 0.8145, 0.7401], ["Ti", 0.2019, 0.5397, 0.6665], ["O", 0.4817, 0.8149, 0.6878], ["N", 0.1934, 0.6753, 0.6884], ["O", 0.8678, 0.9682, 0.7987], ["O", 0.2507, 0.5295, 0.8742], ["O", 0.2527, 0.6042, 0.7465], ["O", 0.6954, 0.7553, 0.6884], ["O", 0.848, 0.628, 0.64], ["O", 0.9597, 0.1538, 0.9051], ["Ti", 0.4804, 0.3498, 0.9419], ["O", 0.9328, 0.1547, 0.7427], ["O", 0.4866, 0.4886, 0.9617], ["N", 0.656, 0.3607, 0.9576], ["O", 0.7769, 0.7952, 0.9062], ["O", 0.2542, 0.3361, 0.7548], ["Nb", 0.1524, 0.7108, 0.9387], ["O", 0.9943, 0.0084, 0.6444], ["Ti", 0.3294, 0.8387, 0.6656], ["Ti", 0.401, 0.5203, 0.8886], ["Nb", 0.8894, 0.7208, 0.7175], ["O", 0.5469, 0.6264, 0.8627], ["O", 0.9507, 0.9169, 0.7013], ["Ti", 0.9868, 0.159, 0.9443], ["O", 0.6523, 0.9583, 0.9096], ["O", 0.2716, 0.152, 0.8018], ["O", 0.4878, 0.017, 0.6415], ["O", 0.1676, 0.8908, 0.7827], ["O", 0.9302, 0.4071, 0.7396], ["O", 0.0327, 0.6945, 0.7313], ["O", 0.8062, 0.5508, 0.6958], ["Nb", 0.8238, 0.4327, 0.8691], ["Ti", 0.5901, 0.6495, 0.7447], ["N", 0.995, 0.4679, 0.6451], ["Ti", 0.3571, 0.9868, 0.7766], ["Ti", 0.5317, 0.5964, 0.8188], ["N", 0.3278, 0.1743, 0.646], ["O", 0.4717, 0.7308, 0.8147], ["N", 0.356, 0.6869, 0.6432]]}, "structure_after_r2scan": {"lattice_angstrom": [[9.567, 5.524, 0.0], [-9.567, 5.524, 0.0], [0.0, 0.0, 46.56]], "sites_fractional": [["Ga", 0.004, 0.4968, 0.6032], ["Ga", 0.1724, 0.8337, 0.6038], ["Ga", 0.0009, 0.9991, 0.6042], ["Ga", 0.1683, 0.3335, 0.6033], ["Ga", 0.3385, 0.669, 0.6028], ["Ga", 0.3348, 0.1665, 0.6046], ["Ga", 0.505, 0.5028, 0.6015], ["Ga", 0.6721, 0.8369, 0.6022], ["Ga", 0.5017, 0.0021, 0.6023], ["Ga", 0.6665, 0.3307, 0.6028], ["Ga", 0.8372, 0.6632, 0.6019], ["Ga", 0.834, 0.1639, 0.5995], ["N", 0.1688, 0.6654, 0.5892], ["N", 0.335, 0.0022, 0.5888], ["N", 0.1683, 0.1656, 0.5899], ["N", 0.3358, 0.4999, 0.589], ["N", 0.5051, 0.8367, 0.5889], ["N", 0.5008, 0.3334, 0.5893], ["N", 0.6735, 0.6701, 0.5886], ["N", 0.8378, 0.9984, 0.588], ["N", 0.6677, 0.1663, 0.5882], ["N", 0.8357, 0.4953, 0.5884], ["N", 0.0042, 0.8337, 0.5903], ["N", 0.0029, 0.3319, 0.588], ["Ga", 0.1667, 0.6665, 0.5473], ["Ga", 0.3333, 0.0006, 0.5472], ["Ga", 0.167, 0.1665, 0.5476], ["Ga", 0.3331, 0.4998, 0.5471], ["Ga", 0.5006, 0.834, 0.547], ["Ga", 0.4996, 0.3328, 0.5472], ["Ga", 0.6679, 0.6675, 0.5468], ["Ga", 0.8342, 0.9992, 0.5465], ["Ga", 0.6662, 0.1667, 0.5466], ["Ga", 0.8337, 0.4988, 0.5469], ["Ga", 0.0011, 0.8339, 0.5477], ["Ga", 0.001, 0.334, 0.5466], ["N", 0.0, 0.5, 0.5331], ["N", 0.1667, 0.8333, 0.5331], ["N", 0.0, 0.0, 0.5331], ["N", 0.1667, 0.3333, 0.5331], ["N", 0.3333, 0.6667, 0.5331], ["N", 0.3333, 0.1667, 0.5331], ["N", 0.5, 0.5, 0.5331], ["N", 0.6667, 0.8333, 0.5331], ["N", 0.5, 0.0, 0.5331], ["N", 0.6667, 0.3333, 0.5331], ["N", 0.8333, 0.6667, 0.5331], ["N", 0.8333, 0.1667, 0.5331], ["Ga", 0.0, 0.5, 0.4911], ["Ga", 0.1667, 0.8333, 0.4911], ["Ga", 0.0, 0.0, 0.4911], ["Ga", 0.1667, 0.3333, 0.4911], ["Ga", 0.3333, 0.6667, 0.4911], ["Ga", 0.3333, 0.1667, 0.4911], ["Ga", 0.5, 0.5, 0.4911], ["Ga", 0.6667, 0.8333, 0.4911], ["Ga", 0.5, 0.0, 0.4911], ["Ga", 0.6667, 0.3333, 0.4911], ["Ga", 0.8333, 0.6667, 0.4911], ["Ga", 0.8333, 0.1667, 0.4911], ["N", 0.1667, 0.6667, 0.4773], ["N", 0.3333, 1.0, 0.4773], ["N", 0.1667, 0.1667, 0.4773], ["N", 0.3333, 0.5, 0.4773], ["N", 0.5, 0.8333, 0.4773], ["N", 0.5, 0.3333, 0.4773], ["N", 0.6667, 0.6667, 0.4773], ["N", 0.8333, 1.0, 0.4773], ["N", 0.6667, 0.1667, 0.4773], ["N", 0.8333, 0.5, 0.4773], ["N", 0.0, 0.8333, 0.4773], ["N", 1.0, 0.3333, 0.4773], ["Ga", 0.1667, 0.6667, 0.4353], ["Ga", 0.3333, 1.0, 0.4353], ["Ga", 0.1667, 0.1667, 0.4353], ["Ga", 0.3333, 0.5, 0.4353], ["Ga", 0.5, 0.8333, 0.4353], ["Ga", 0.5, 0.3333, 0.4353], ["Ga", 0.6667, 0.6667, 0.4353], ["Ga", 0.8333, 1.0, 0.4353], ["Ga", 0.6667, 0.1667, 0.4353], ["Ga", 0.8333, 0.5, 0.4353], ["Ga", 0.0, 0.8333, 0.4353], ["Ga", 1.0, 0.3333, 0.4353], ["N", 0.0, 0.5, 0.4215], ["N", 0.1667, 0.8333, 0.4215], ["N", 0.0, 0.0, 0.4215], ["N", 0.1667, 0.3333, 0.4215], ["N", 0.3333, 0.6667, 0.4215], ["N", 0.3333, 0.1667, 0.4215], ["N", 0.5, 0.5, 0.4215], ["N", 0.6667, 0.8333, 0.4215], ["N", 0.5, 0.0, 0.4215], ["N", 0.6667, 0.3333, 0.4215], ["N", 0.8333, 0.6667, 0.4215], ["N", 0.8333, 0.1667, 0.4215], ["Ga", 0.0, 0.5, 0.3795], ["Ga", 0.1667, 0.8333, 0.3795], ["Ga", 0.0, 0.0, 0.3795], ["Ga", 0.1667, 0.3333, 0.3795], ["Ga", 0.3333, 0.6667, 0.3795], ["Ga", 0.3333, 0.1667, 0.3795], ["Ga", 0.5, 0.5, 0.3795], ["Ga", 0.6667, 0.8333, 0.3795], ["Ga", 0.5, 0.0, 0.3795], ["Ga", 0.6667, 0.3333, 0.3795], ["Ga", 0.8333, 0.6667, 0.3795], ["Ga", 0.8333, 0.1667, 0.3795], ["N", 0.1667, 0.6667, 0.3657], ["N", 0.3333, 1.0, 0.3657], ["N", 0.1667, 0.1667, 0.3657], ["N", 0.3333, 0.5, 0.3657], ["N", 0.5, 0.8333, 0.3657], ["N", 0.5, 0.3333, 0.3657], ["N", 0.6667, 0.6667, 0.3657], ["N", 0.8333, 1.0, 0.3657], ["N", 0.6667, 0.1667, 0.3657], ["N", 0.8333, 0.5, 0.3657], ["N", 0.0, 0.8333, 0.3657], ["N", 1.0, 0.3333, 0.3657], ["H", 0.3333, 1.0, 0.3438], ["H", 0.1667, 0.1667, 0.3438], ["H", 0.3333, 0.5, 0.3438], ["H", 0.5, 0.8333, 0.3438], ["H", 0.6667, 0.6667, 0.3438], ["H", 0.6667, 0.1667, 0.3438], ["H", 0.8333, 0.5, 0.3438], ["H", 0.0, 0.8333, 0.3438], ["H", 1.0, 0.3333, 0.3438], ["Ga", 0.9989, 0.5039, 0.0005], ["Ga", 0.1668, 0.8359, 0.0028], ["Ga", 0.9968, 0.9969, 0.9999], ["Ga", 0.1639, 0.3325, 0.9993], ["Ga", 0.3301, 0.6689, 0.0003], ["Ga", 0.333, 0.1695, 0.9991], ["Ga", 0.4969, 0.4997, 0.0005], ["Ga", 0.6601, 0.8319, 0.0009], ["Ga", 0.4979, 0.0013, 0.9999], ["Ga", 0.6614, 0.3352, 0.9979], ["Ga", 0.8296, 0.6653, 0.0005], ["Ga", 0.8311, 0.1679, 0.0002], ["N", 0.1649, 0.6672, 0.0149], ["N", 0.3344, 0.0045, 0.0139], ["N", 0.1632, 0.1643, 0.0131], ["N", 0.3291, 0.5008, 0.013], ["N", 0.4958, 0.8345, 0.0146], ["N", 0.4977, 0.3341, 0.0146], ["N", 0.6645, 0.6673, 0.0136], ["N", 0.8303, 0.9984, 0.0134], ["N", 0.6647, 0.1689, 0.0127], ["N", 0.8302, 0.4999, 0.0137], ["N", 0.9959, 0.8325, 0.0139], ["N", 0.9985, 0.3361, 0.0134], ["Ga", 0.1665, 0.6661, 0.0563], ["Ga", 0.3345, 0.0017, 0.0558], ["Ga", 0.1668, 0.1664, 0.0553], ["Ga", 0.3326, 0.5, 0.0553], ["Ga", 0.4992, 0.8336, 0.056], ["Ga", 0.5001, 0.3332, 0.0557], ["Ga", 0.6664, 0.6665, 0.0557], ["Ga", 0.8331, 0.9998, 0.0556], ["Ga", 0.6663, 0.1675, 0.0551], ["Ga", 0.8325, 0.4994, 0.0555], ["Ga", 0.9989, 0.8333, 0.056], ["Ga", 0.0002, 0.334, 0.0554], ["N", 0.0, 0.5, 0.0695], ["N", 0.1667, 0.8333, 0.0695], ["N", 0.0, 0.0, 0.0695], ["N", 0.1667, 0.3333, 0.0695], ["N", 0.3333, 0.6667, 0.0695], ["N", 0.3333, 0.1667, 0.0695], ["N", 0.5, 0.5, 0.0695], ["N", 0.6667, 0.8333, 0.0695], ["N", 0.5, 0.0, 0.0695], ["N", 0.6667, 0.3333, 0.0695], ["N", 0.8333, 0.6667, 0.0695], ["N", 0.8333, 0.1667, 0.0695], ["Ga", 0.0, 0.5, 0.1116], ["Ga", 0.1667, 0.8333, 0.1116], ["Ga", 0.0, 0.0, 0.1116], ["Ga", 0.1667, 0.3333, 0.1116], ["Ga", 0.3333, 0.6667, 0.1116], ["Ga", 0.3333, 0.1667, 0.1116], ["Ga", 0.5, 0.5, 0.1116], ["Ga", 0.6667, 0.8333, 0.1116], ["Ga", 0.5, 0.0, 0.1116], ["Ga", 0.6667, 0.3333, 0.1116], ["Ga", 0.8333, 0.6667, 0.1116], ["Ga", 0.8333, 0.1667, 0.1116], ["N", 0.1667, 0.6667, 0.1253], ["N", 0.3333, 1.0, 0.1253], ["N", 0.1667, 0.1667, 0.1253], ["N", 0.3333, 0.5, 0.1253], ["N", 0.5, 0.8333, 0.1253], ["N", 0.5, 0.3333, 0.1253], ["N", 0.6667, 0.6667, 0.1253], ["N", 0.8333, 1.0, 0.1253], ["N", 0.6667, 0.1667, 0.1253], ["N", 0.8333, 0.5, 0.1253], ["N", 0.0, 0.8333, 0.1253], ["N", 1.0, 0.3333, 0.1253], ["Ga", 0.1667, 0.6667, 0.1673], ["Ga", 0.3333, 1.0, 0.1673], ["Ga", 0.1667, 0.1667, 0.1673], ["Ga", 0.3333, 0.5, 0.1673], ["Ga", 0.5, 0.8333, 0.1673], ["Ga", 0.5, 0.3333, 0.1673], ["Ga", 0.6667, 0.6667, 0.1673], ["Ga", 0.8333, 1.0, 0.1673], ["Ga", 0.6667, 0.1667, 0.1673], ["Ga", 0.8333, 0.5, 0.1673], ["Ga", 0.0, 0.8333, 0.1673], ["Ga", 1.0, 0.3333, 0.1673], ["N", 0.0, 0.5, 0.1811], ["N", 0.1667, 0.8333, 0.1811], ["N", 0.0, 0.0, 0.1811], ["N", 0.1667, 0.3333, 0.1811], ["N", 0.3333, 0.6667, 0.1811], ["N", 0.3333, 0.1667, 0.1811], ["N", 0.5, 0.5, 0.1811], ["N", 0.6667, 0.8333, 0.1811], ["N", 0.5, 0.0, 0.1811], ["N", 0.6667, 0.3333, 0.1811], ["N", 0.8333, 0.6667, 0.1811], ["N", 0.8333, 0.1667, 0.1811], ["Ga", 0.0, 0.5, 0.2231], ["Ga", 0.1667, 0.8333, 0.2231], ["Ga", 0.0, 0.0, 0.2231], ["Ga", 0.1667, 0.3333, 0.2231], ["Ga", 0.3333, 0.6667, 0.2231], ["Ga", 0.3333, 0.1667, 0.2231], ["Ga", 0.5, 0.5, 0.2231], ["Ga", 0.6667, 0.8333, 0.2231], ["Ga", 0.5, 0.0, 0.2231], ["Ga", 0.6667, 0.3333, 0.2231], ["Ga", 0.8333, 0.6667, 0.2231], ["Ga", 0.8333, 0.1667, 0.2231], ["N", 0.1667, 0.6667, 0.2369], ["N", 0.3333, 1.0, 0.2369], ["N", 0.1667, 0.1667, 0.2369], ["N", 0.3333, 0.5, 0.2369], ["N", 0.5, 0.8333, 0.2369], ["N", 0.5, 0.3333, 0.2369], ["N", 0.6667, 0.6667, 0.2369], ["N", 0.8333, 1.0, 0.2369], ["N", 0.6667, 0.1667, 0.2369], ["N", 0.8333, 0.5, 0.2369], ["N", 0.0, 0.8333, 0.2369], ["N", 1.0, 0.3333, 0.2369], ["H", 0.3333, 1.0, 0.2588], ["H", 0.1667, 0.1667, 0.2588], ["H", 0.3333, 0.5, 0.2588], ["H", 0.5, 0.8333, 0.2588], ["H", 0.6667, 0.6667, 0.2588], ["H", 0.6667, 0.1667, 0.2588], ["H", 0.8333, 0.5, 0.2588], ["H", 0.0, 0.8333, 0.2588], ["H", 1.0, 0.3333, 0.2588], ["O", 0.4227, 0.3835, 0.9056], ["O", 0.0018, 0.5364, 0.9608], ["O", 0.9797, 0.1438, 0.685], ["Ti", 0.8412, 0.2211, 0.7194], ["Nb", 0.0926, 0.7146, 0.8188], ["Ti", 0.8602, 0.8544, 0.8312], ["O", 0.7404, 0.6825, 0.8189], ["O", 0.2397, 0.4773, 0.7992], ["Ti", 0.3397, 0.635, 0.7821], ["O", 0.2102, 0.8381, 0.6423], ["N", 0.7997, 0.6978, 0.7469], ["O", 0.4868, 0.0084, 0.8087], ["Nb", 0.5528, 0.9359, 0.7186], ["Nb", 0.1065, 0.0127, 0.795], ["N", 0.8523, 0.2566, 0.7926], ["O", 0.7257, 0.4233, 0.8423], ["N", 0.6574, 0.3222, 0.6443], ["Ti", 0.8261, 0.9441, 0.6726], ["O", 0.8381, 0.3074, 0.6859], ["N", 0.0303, 0.8619, 0.8275], ["O", 0.497, 0.6813, 0.9105], ["O", 0.2687, 0.8105, 0.8545], ["O", 0.3633, 0.5276, 0.6838], ["N", 0.2727, 0.7439, 0.8009], ["Ti", 0.6509, 0.795, 0.8861], ["O", 0.968, 0.581, 0.7937], ["O", 0.4988, 0.9814, 0.9598], ["Nb", 0.502, 0.8457, 0.9382], ["Nb", 0.5352, 0.6714, 0.6666], ["Nb", 0.4319, 0.8549, 0.8327], ["O", 0.5359, 0.5491, 0.6401], ["O", 0.6879, 0.8507, 0.6425], ["O", 0.8316, 0.6657, 0.9595], ["Ti", 0.9214, 0.8143, 0.9343], ["N", 0.7845, 0.4776, 0.9033], ["O", 0.8076, 0.2357, 0.8714], ["Ti", 0.285, 0.3311, 0.795], ["Ti", 0.1869, 0.6363, 0.8772], ["Ti", 0.9607, 0.2786, 0.6606], ["N", 0.6621, 0.1391, 0.7335], ["O", 0.1678, 0.8369, 0.964], ["O", 0.1383, 0.2985, 0.9603], ["Ti", 0.3039, 0.4154, 0.7198], ["O", 0.0817, 0.5568, 0.9086], ["Nb", 0.8309, 0.4739, 0.6608], ["N", 0.2234, 0.2281, 0.7029], ["O", 0.8466, 0.1567, 0.9611], ["O", 0.091, 0.2056, 0.7987], ["O", 0.9796, 0.9836, 0.958], ["O", 0.318, 0.79, 0.9121], ["N", 0.1531, 0.3273, 0.6447], ["O", 0.4093, 0.8678, 0.7493], ["O", 0.8344, 0.1471, 0.6389], ["Ti", 0.0568, 0.0939, 0.7211], ["O", 0.0786, 0.0217, 0.7548], ["O", 0.3544, 0.1936, 0.96], ["O", 0.8139, 0.945, 0.8622], ["Ti", 0.8217, 0.4931, 0.9409], ["O", 0.6826, 0.3752, 0.7629], ["N", 0.0314, 0.5814, 0.8514], ["O", 0.1133, 0.4167, 0.7002], ["O", 0.0364, 0.7669, 0.9179], ["O", 0.3197, 0.6921, 0.9605], ["Ti", 0.5642, 0.2393, 0.7384], ["O", 0.4996, 0.5119, 0.7229], ["Ti", 0.8549, 0.4074, 0.7748], ["Ti", 0.8091, 0.0878, 0.8851], ["Ti", 0.1667, 0.1802, 0.6622], ["Nb", 0.4895, 0.1712, 0.665], ["O", 0.4285, 0.4199, 0.8232], ["O", 0.5142, 0.5984, 0.7778], ["O", 0.5341, 0.2701, 0.7004], ["O", 0.4291, 0.9958, 0.6932], ["O", 0.742, 0.0171, 0.6978], ["Ti", 0.1245, 0.5711, 0.722], ["Ti", 0.9183, 0.1467, 0.783], ["O", 0.5548, 0.8756, 0.862], ["O", 0.4113, 0.1159, 0.7576], ["O", 0.6134, 0.812, 0.9621], ["O", 0.6142, 0.8275, 0.74], ["Ti", 0.2097, 0.5389, 0.6655], ["O", 0.4944, 0.8104, 0.6874], ["N", 0.2063, 0.6764, 0.6886], ["O", 0.8883, 0.9678, 0.8007], ["O", 0.2724, 0.5325, 0.8719], ["O", 0.2699, 0.5738, 0.743], ["O", 0.7098, 0.7537, 0.6882], ["O", 0.8496, 0.6259, 0.6402], ["O", 0.9663, 0.1555, 0.9054], ["Ti", 0.4829, 0.347, 0.9422], ["O", 0.9466, 0.1582, 0.7425], ["O", 0.4884, 0.4864, 0.9616], ["N", 0.6579, 0.3588, 0.9576], ["O", 0.7941, 0.7977, 0.9081], ["O", 0.2906, 0.3389, 0.7566], ["Nb", 0.1631, 0.7049, 0.9382], ["O", 0.0009, 0.0102, 0.6447], ["Ti", 0.3408, 0.8382, 0.665], ["Ti", 0.4201, 0.5227, 0.8873], ["Nb", 0.918, 0.7277, 0.7178], ["O", 0.5724, 0.6333, 0.8632], ["O", 0.9699, 0.9199, 0.7013], ["Ti", 0.9898, 0.1567, 0.9446], ["O", 0.6628, 0.9593, 0.9101], ["O", 0.2787, 0.1542, 0.8055], ["O", 0.4928, 0.0185, 0.6419], ["O", 0.1754, 0.8891, 0.7835], ["O", 0.9371, 0.4064, 0.7397], ["O", 0.0569, 0.6976, 0.7328], ["O", 0.8315, 0.5556, 0.6966], ["Nb", 0.84, 0.4301, 0.868], ["Ti", 0.6176, 0.6637, 0.7437], ["N", 0.9995, 0.4684, 0.6448], ["Ti", 0.3637, 0.9529, 0.7766], ["Ti", 0.5515, 0.5989, 0.8178], ["N", 0.3336, 0.174, 0.6468], ["O", 0.4824, 0.7255, 0.8157], ["N", 0.3634, 0.6862, 0.6432]]}, "definitions": "The barrier for holes is the channel's valence edge less the insulator's, and that for electrons is the insulator's conduction edge less the channel's. By our own rule, the glass's valence edge passes over one filled level for every 20 anions, which in oxides usually puts it 0.2 to 0.7 eV under the highest, and with nitrogen can put it further. Its conduction edge passes over up to as many empty levels that are spread over fewer than ten atoms.", "run_times": ["r²SCAN and HSE06 on the channel's crystal (4 atoms): 11 s on 16 vCPUs (Intel Xeon).", "melt, quench and vibrations of the glass with PET-MAD, 6 runs (109 atoms): 2,332 to 2,613 s each on 4 vCPUs (AMD EPYC).", "r²SCAN relaxation of the glass in the DFT code, 6 runs (109 atoms): 186 to 731 s each on 16 vCPUs (AMD EPYC, Intel Xeon).", "levels of the glass in the DFT code, once with HSE06 and twice with dielectric-dependent PBE0, 6 runs (109 atoms): 435 to 658 s each on 16 vCPUs (Intel Xeon).", "melt and quench of the insulator on the channel with PET-MAD, 10 runs (286 atoms): 554 to 1,786 s each on 16 vCPUs (AMD EPYC, Intel Xeon).", "r²SCAN relaxation of the stack in the DFT code, 10 runs (376 atoms): 370 to 1,316 s each on 16 vCPUs (AMD EPYC, Intel Xeon)."]}